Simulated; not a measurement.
{"conductor": "Ru (hcp)", "boundary": "(1 1 -2 12)[1-100] symmetric tilt boundary", "disorientation_deg": 29, "series": ["The resistance of grain boundaries in Ru (hcp): symmetric tilt about [1-100]", "The resistance of the (1 1 -2 12)[1-100] symmetric tilt boundary in hcp conductors"], "method": "Landauer transmission at zero bias between two semi-infinite perfect crystals, from plane-wave PAW DFT in our DFT code, in r²SCAN, PBEsol and LAK (the meta-GGA of Lebeda, Aschebrock and Kümmel), all on one structure. The junction's potential comes from a slab of 294 atoms, with about 15 Å or more of each crystal, k-points that span 38 Å or more, a Gaussian smearing of 0.1 eV and no search for lower electronic states. Each crystal's potential comes from a bulk run of its own. The plane waves fade out smoothly around 450 eV in r²SCAN, 360 eV in PBEsol and 570 eV in LAK. The conductance per area, G, is averaged over the electrons' energies at 300 K, with the atoms at rest, and is summed over 195 inequivalent k-points in r²SCAN, which the program refined. With G₁ and G₂ the perfect crystals' ballistic conductances, the specific resistance is 1/G − (1/G₁ + 1/G₂)/2, a formula that takes the arriving electrons' directions to be randomised. 1 fΩ m² is 10⁻¹⁵ Ω m². In r²SCAN, PBEsol and LAK we left out the program's second self-consistent run, at 300 K and on refined k-points.", "structure_found_by": "The clean boundary is flat, ordered and at 0 K. 3,436 trials on interatomic potentials, ranked by the learned potential PET-MAD, proposed its forms. r²SCAN relaxed the best in a periodic bicrystal, whose boundaries are about 14 Å apart, and this is the lowest that ended soundly, or the simplest that ties with it. It was then set between two perfect crystals at r²SCAN's lattice, which were held at the offset of that bicrystal's grains, and r²SCAN relaxed the 21 Å between them again, in a slab with about 7 Å or more of each.", "tests": "On 15 ordered grain boundaries in 11 conductors, 25 Å of each crystal in the slab changed the resistance by at most 0.5%. Relaxing a region about 10 Å thicker around each of those boundaries changed its resistance by at most 2%. As a second code, SIESTA with TBtrans repeated 200 of our smaller ordered boundaries in PBEsol, on the same structures and by the same formula. Of those, 95 had a guest, and 183 were drawn at random. It gave no result on 2 more. Our DFT code's whole resistance differed from SIESTA's by a median 1.3%, and by at most 20%.", "lab_check": "This method missed its lab check. As a share of what measured polycrystals show for each boundary crossed, which is itself uncertain by up to twofold, the median resistance of clean coincidence boundaries was about 90% in Al, 20% in Cu and 20% in Ni. Against less certain measurements it was about 50% in Au and 80% in Mo. Aluminium's coherent twin resisted 9 times as much as in its one measurement, in each of two programs. Earlier studies by this method missed too, as real boundaries in bulk metals resisted more than the calculated ones.", "doubts": ["Some of these results are doubtful; see the notes after them."], "results": {"r²SCAN": {"specific_resistance_fOhm_m2": 0.674, "conductance_per_fOhm_m2": 0.7981, "perfect_crystal's_ballistic_conductance_per_fOhm_m2": 1.73, "percent_of_channels_reflected": 53.8, "program's_estimate_of_the_k_sum's_error_in_the_conductance_percent": 0.9}, "PBEsol": {"specific_resistance_fOhm_m2": 0.674, "conductance_per_fOhm_m2": 0.7967, "perfect_crystal's_ballistic_conductance_per_fOhm_m2": 1.72, "percent_of_channels_reflected": 53.7, "program's_estimate_of_the_k_sum's_error_in_the_conductance_percent": 0.9}, "LAK": {"specific_resistance_fOhm_m2": 0.682, "conductance_per_fOhm_m2": 0.7947, "perfect_crystal's_ballistic_conductance_per_fOhm_m2": 1.73, "percent_of_channels_reflected": 54.2, "program's_estimate_of_the_k_sum's_error_in_the_conductance_percent": 0.9}}, "range_across_methods_as_percent_of_their_mean": 1.1, "resistivity_that_one_such_boundary_across_a_line_every_10_nm_would_add_uOhm_cm": {"r²SCAN": 6.74, "PBEsol": 6.74, "LAK": 6.82}, "copper_calculated_likewise": {"boundary": "Σ5 (210)[001] symmetric tilt boundary", "specific_resistance_fOhm_m2": {"r²SCAN": 0.142, "PBEsol": 0.14, "LAK": 0.146}, "this_boundary's_over_that": {"r²SCAN": 4.7, "PBEsol": 4.8, "LAK": 4.7}}, "the_boundary": {"about": "In r²SCAN, for the clean boundary in the periodic bicrystal. A bond joins atoms within 3.24 Å. An atom is disturbed if its neighbours lie, as a root mean square, over a tenth of the shortest bond from their places in either grain.", "lattice_constants_A": [2.704, 2.704, 4.262], "energy_J_m2": 2.084, "excess_volume_A3_per_A2": 0.28, "repeat's_area_A2": 78.6, "the_boundary's_plane_is": "no mirror or glide plane", "disturbed_atoms_per_nm2": 35.6, "net_bonds_missing_per_nm2": 22.9, "shortest_distances_A": {"bicrystal": {"Ru–Ru": 2.43}, "bulk": {"Ru–Ru": 2.64}}}, "its_electrons": {"method": "r²SCAN", "percent_reflected_at_0.15_eV_below_the_Fermi_level_at_it_and_0.15_eV_above": [54, 54, 53], "least_and_most_Bader_charge_e": {"between_the_crystals": {"Ru": [-0.06, 0.04]}, "in_the_lower_crystal": {"Ru": 0.0}}}, "structure": {"repeat_in_the_plane_A": [[4.6836, 0.0, 0.0], [0.0, 16.7751, 0.0]], "lower_crystal": {"fills_the_heights_below_A": 3.746, "vectors_A": [[4.6836, 0.0, 0.0], [0.0, 16.7751, 0.0], [-2.3418, 1.3077, 0.3435]], "atoms_A": [["Ru", 0.777, 12.581, 7.009], ["Ru", 2.338, 12.04, 9.071]]}, "atoms_between_A": [["Ru", -0.002, 9.2, 3.916], ["Ru", 3.118, 0.804, 3.925], ["Ru", 2.337, 10.508, 4.266], ["Ru", 0.777, 2.109, 4.268], ["Ru", -0.005, 11.815, 4.613], ["Ru", 3.118, 3.413, 4.612], ["Ru", 2.338, 13.123, 4.949], ["Ru", 0.776, 4.724, 4.942], ["Ru", -0.007, 14.423, 5.316], ["Ru", 3.118, 6.027, 5.293], ["Ru", 2.335, 15.725, 5.653], ["Ru", 0.777, 7.34, 5.631], ["Ru", -0.008, 0.254, 5.991], ["Ru", 3.12, 8.652, 5.965], ["Ru", 2.337, 1.556, 6.338], ["Ru", 0.78, 9.962, 6.32], ["Ru", -0.007, 2.866, 6.671], ["Ru", 3.12, 11.267, 6.684], ["Ru", 0.778, 12.578, 7.013], ["Ru", 2.337, 4.175, 6.999], ["Ru", 4.68, 5.489, 7.34], ["Ru", 3.114, 13.872, 7.385], ["Ru", 2.337, 6.797, 7.68], ["Ru", 0.776, 15.18, 7.73], ["Ru", 0.001, 8.114, 8.008], ["Ru", 3.115, 16.487, 8.082], ["Ru", 2.336, 9.4, 8.372], ["Ru", 0.779, 1.026, 8.398], ["Ru", 0.015, 10.726, 8.727], ["Ru", 3.117, 2.322, 8.74], ["Ru", 0.775, 3.639, 9.057], ["Ru", 2.328, 12.033, 9.091], ["Ru", 3.12, 4.935, 9.398], ["Ru", 4.672, 13.328, 9.429], ["Ru", 0.765, 6.271, 9.735], ["Ru", 2.335, 14.64, 9.8], ["Ru", 3.128, 7.563, 10.083], ["Ru", 0.004, 15.97, 10.127], ["Ru", 0.79, 8.878, 10.428], ["Ru", 2.327, 0.493, 10.496], ["Ru", 3.161, 10.138, 10.719], ["Ru", 4.668, 1.806, 10.786], ["Ru", 0.729, 11.506, 11.13], ["Ru", 2.343, 3.099, 11.139], ["Ru", 0.007, 4.44, 11.436], ["Ru", 3.141, 12.831, 11.521], ["Ru", 2.3, 5.7, 11.733], ["Ru", 0.669, 14.086, 11.839], ["Ru", 0.056, 7.069, 12.125], ["Ru", 3.138, 15.405, 12.178], ["Ru", 2.314, 8.36, 12.517], ["Ru", 0.742, -0.009, 12.558], ["Ru", 0.052, 9.575, 12.913], ["Ru", 3.144, 1.211, 12.911], ["Ru", 2.392, 10.799, 12.982], ["Ru", 0.7, 2.651, 13.129], ["Ru", 3.192, 4.031, 13.486], ["Ru", 0.773, 5.216, 13.928], ["Ru", 3.114, 6.463, 13.97], ["Ru", 1.57, 14.851, 14.068], ["Ru", 3.91, 13.604, 14.11], ["Ru", 1.491, 12.419, 14.551], ["Ru", 3.984, 11.038, 14.909], ["Ru", 2.292, 2.412, 15.056], ["Ru", 1.539, 9.599, 15.127], ["Ru", 4.632, 1.187, 15.125], ["Ru", 3.942, 8.379, 15.48], ["Ru", 2.37, -0.027, 15.521], ["Ru", 1.546, 7.018, 15.86], ["Ru", 4.628, 15.456, 15.913], ["Ru", 4.014, 5.698, 16.199], ["Ru", 2.384, 14.087, 16.305], ["Ru", 1.542, 4.443, 16.516], ["Ru", 4.677, 12.828, 16.601], ["Ru", 2.34, 11.487, 16.899], ["Ru", 3.955, 3.118, 16.908], ["Ru", 0.015, 10.193, 17.252], ["Ru", 1.523, 1.75, 17.319], ["Ru", 2.357, 8.88, 17.542], ["Ru", 3.894, 0.49, 17.61], ["Ru", 4.68, 7.582, 17.911], ["Ru", 1.555, 15.95, 17.955], ["Ru", 2.349, 6.253, 18.237], ["Ru", 3.919, 14.658, 18.303], ["Ru", 0.012, 4.941, 18.609], ["Ru", 1.564, 13.322, 18.64], ["Ru", 2.356, 3.646, 18.947], ["Ru", 3.908, 12.027, 18.98], ["Ru", 1.566, 10.71, 19.298], ["Ru", 4.669, 2.338, 19.311], ["Ru", 3.904, 9.414, 19.64], ["Ru", 2.347, 1.013, 19.666], ["Ru", 1.569, 8.1, 19.956], ["Ru", -0.001, 16.502, 20.03], ["Ru", 3.908, 6.793, 20.307], ["Ru", 2.346, 15.185, 20.358], ["Ru", 1.57, 5.485, 20.653], ["Ru", 0.003, 13.877, 20.698], ["Ru", 3.906, 4.19, 21.025], ["Ru", 2.347, 12.563, 21.038], ["Ru", 0.007, 11.254, 21.367], ["Ru", 1.563, 2.88, 21.354], ["Ru", 2.347, 9.944, 21.7], ["Ru", 3.904, 1.574, 21.718], ["Ru", 0.008, 8.642, 22.047], ["Ru", 1.563, 0.264, 22.073], ["Ru", 2.348, 7.337, 22.385], ["Ru", 3.907, 15.728, 22.407], ["Ru", 0.007, 6.035, 22.722], ["Ru", 1.566, 14.415, 22.744], ["Ru", 2.346, 4.735, 23.089], ["Ru", 3.907, 13.111, 23.096], ["Ru", 0.005, 3.427, 23.425], ["Ru", 1.566, 11.801, 23.426], ["Ru", 2.347, 2.121, 23.772], ["Ru", 3.907, 10.497, 23.77], ["Ru", 0.002, 0.812, 24.122], ["Ru", 1.565, 9.191, 24.113]], "upper_crystal": {"fills_the_heights_above_A": 24.292, "vectors_A": [[-4.6836, 0.0, 0.0], [0.0, -16.7751, 0.0], [2.3418, -1.3077, 0.3435]], "atoms_A": [["Ru", 3.907, 4.194, 21.028], ["Ru", 2.345, 4.735, 23.09]]}}, "notes_on_the_results": {"doubts": ["In the transmission's longer slab r²SCAN leaves a force of 0.14 eV/Å on a relaxed atom."]}, "run_times": ["r²SCAN relaxation between two leads, in our DFT code (198 atoms): 640 s on 32 vCPUs (Intel Xeon).", "r²SCAN transmission in our DFT code (294 atoms): 574 s on one H100.", "PBEsol transmission in our DFT code (294 atoms): 489 s on one H100.", "LAK transmission in our DFT code (294 atoms): 648 s on one H100."]}